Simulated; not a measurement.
{"formula": "Rb2ThCl4F2", "space_group": "C2/m", "property": "band gap", "method": {"name": "HSE06, without phonons or spin–orbit coupling, but for the values that name the coupling", "program": "dft"}, "notes": ["The change that spin–orbit coupling makes to the gap is from HSE06 made self-consistent with it.", "Coordinates of k are in the reciprocal axes of the conventional cell."], "values": {"band_gap_eV": 6.32, "gap_type": "indirect", "valence_top_at": "zone-boundary point k = (0, 0, 0.5)", "conduction_bottom_at": "Γ", "least_direct_gap_eV": 6.47, "least_direct_gap_at": "Γ", "band_gap_with_spin_orbit_eV": 6.32, "least_direct_gap_with_spin_orbit_eV": 6.46}, "structure": {"cell": {"a": 11.575, "b": 7.648, "c": 5.594, "beta": 100.1}, "sites": [["Rb", "4i", 0.3361, 0, 0.6818], ["Th", "2a", 0, 0, 0], ["Cl", "8j", 0.1076, 0.2613, 0.7891], ["F", "4i", 0.1451, 0, 0.2983]], "relaxed_in": "r²SCAN+rVV10", "starting_structure": "a calculated one, made by putting other elements into a structure from the Materials Project or the Crystallography Open Database and relaxing it with the learned potential PET-OMat"}, "ground_state": {"method": "r²SCAN+rVV10", "program": "dft", "energy_above_hull_meV_per_atom": 70, "band_gap_eV": 5.5, "band_gap_with_spin_orbit_eV": 5.49, "magnetic_order": "none"}, "notes_on_the_results": {"on_the_method": {"known_error": "In our tests on 19 halides to which it gave over 6 eV, HSE06 was 2 eV narrower than the measured gap on average."}}, "run_times": {"this_property": ["HSE06 single point with band energies, 2 runs (9 atoms): 7 s (18 k-points, bands at 1 k-point) and 17 s (36 k-points, bands at 4 k-points) on 16 vCPUs.", "HSE06+SOC single point with band energies (9 atoms, 18 k-points, bands at 1 k-point): 29 s on 16 vCPUs (Intel Xeon).", "Together these used 14 vCPU-minutes."]}}